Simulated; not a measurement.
{"formula": "FeZn2", "space_group": "Cmcm", "property": "relaxed structure and formation energy", "method": {"name": "r²SCAN", "program": "dft", "known_error": "On magnetic metals in our tests, it missed measured formation enthalpies by 0.08 eV per atom and volumes by 2% on average. Its competing phases and elements may have used one too. Put on one zero, their energies agreed within 0.13 meV per atom in nine of ten, but about one magnetic run in fifty ended in another state."}, "notes": ["A learned potential took the relaxation's first steps, and DFT finished it. No distortion of lower symmetry was looked for, except any that an order of spins or orbitals brings, so the crystal may be unstable against one.", "The hull is built from a list of measured and predicted phases of these elements, in the same method. Most of those were relaxed by a learned potential and then loosely by DFT, which in a few left the potential's cell as it was.", "In our tests the cohesive energies of 22 transition metals missed by 0.4 eV per atom on average, and a compound carries its elements' errors in proportion.", "The states at the Fermi level are averaged over about 0.1 eV.", "A label such as Zn1 counts that element's sites, in the structure's order.", "The formation energy is relative to ferromagnetic bcc Fe and hcp Zn.", "r²SCAN puts the magnetic metals Cr, Fe and Co too low in energy beside many of their compounds, so one that has been made can seem unstable, most of all where that element is among its competing phases. In our tests, the formation energies of CoSb, Co₂P, Zr₂Co, HfCo₂, FeGe, FeSi and Cr₃Si lay about 0.1 to 0.2 eV per atom above measured ones, but those of Pt's alloys with Cr or Fe (CrPt₃, FePt, FePt₃ and Fe₃Pt) lay about as far below.", "r²SCAN can give a metal moments that are too large, or that the real one lacks, and can choose the wrong order."], "structure": {"cell": {"a": 2.619, "b": 14.136, "c": 4.231}, "sites": [["Fe", "4c", 0, 0.0482, 0.25], ["Zn", "4c", 0, 0.3909, 0.25], ["Zn", "4c", 0, 0.7151, 0.25]], "relaxed_in": "r²SCAN", "before_relaxation": {"source": "a calculated one from the Open Quantum Materials Database", "space_group": "Cmcm", "cell": {"a": 2.627, "b": 14.006, "c": 4.248}, "sites": [["Fe", "4c", 0, 0.0491, 0.25], ["Zn", "4c", 0, 0.3934, 0.25], ["Zn", "4c", 0, 0.7142, 0.25]]}}, "values": {"formation_energy_eV_per_atom": -0.021, "energy_above_hull_meV_per_atom": 8, "cohesive_energy_eV_per_atom": 2.56, "band_gap_eV": 0.0, "states_at_fermi_level_per_eV_per_atom": 0.31, "unenhanced_sommerfeld_coefficient_mJ_per_K2_per_mol_of_atoms": 0.72, "density_g_per_cm3": 7.91, "volume_Å3_per_atom": 13.05, "magnetic_order": "ferromagnetic", "kind_of_order_is_decided_in_this_method": true, "net_moment_μB_per_formula_unit": 2.54, "dimensions_of_bonding": 3, "is_polar": false, "nearest_neighbours_Å": {"Fe–Fe": 2.52, "Fe–Zn": 2.58, "Zn–Zn": 2.59}, "neighbours": {"Fe": "4 Fe (2 at 2.52 and 2 at 2.62 Å) and 8 Zn (2 at 2.58, 4 at 2.63 and 2 at 2.70 Å) [anticuboctahedron]", "Zn1": "6 Fe (2 at 2.58 and 4 at 2.63 Å) and 6 Zn (2 at 2.59, 2 at 2.62 and 2 at 2.81 Å) [anticuboctahedron]", "Zn2": "10 Zn at 2.59 to 2.81 Å and 2 Fe at 2.70 Å [anticuboctahedron]"}, "lowest_mixture_of_other_formulas": [{"formula": "Fe4Zn9", "space_group": "I-43m", "share_of_atoms": 0.963, "formation_energy_eV_per_atom": -0.031, "structure_is_from": "the Materials Project"}, {"formula": "Fe", "share_of_atoms": 0.037}], "energy_above_that_mixture_meV_per_atom": 8}, "notes_on_the_results": {"notes": ["Learned potentials relaxed some other structures of this formula and put them higher, and DFT didn't calculate them. The nearest is in space group P6_3/mmc, and is estimated to lie about 125 meV per atom higher.", "The relaxed crystal is itself among the listed phases, one from OQMD."]}, "run_times": {"relaxation_and_ground_state": ["The learned potential PET-OMat, first guess at the structure, which DFT may not use (6 atoms): 10 s on 4 vCPUs (AMD EPYC).", "r²SCAN single point, 12 runs: from 5 s (6 atoms, 560 k-points, light settings) to 24 s (12 atoms, 560 k-points, spin-polarised) on 4 vCPUs, summing to 2.8 min.", "r²SCAN single point, 5 runs (12 atoms, spin-polarised, light settings): from 6 s (280 k-points) to 38 s (400 k-points) on 16 vCPUs, summing to 80 s.", "r²SCAN single point (24 atoms, 180 k-points, spin-polarised, light settings): 3 s on one H100 GPU.", "r²SCAN relaxation (6 atoms, 480 k-points, spin-polarised, 6 steps): 14 s on 4 vCPUs (AMD EPYC 9R45).", "r²SCAN relaxation, 2 runs (12 atoms, spin-polarised): 4 s (252 k-points, 6 steps) and 4 s (560 k-points, 4 steps) on one H100 GPU.", "r²SCAN relaxation (12 atoms, 240 k-points, spin-polarised, 8 steps): 15 s on 16 vCPUs (AMD EPYC).", "r²SCAN single point with band energies (6 atoms, 1,120 k-points, bands at 451 k-points, spin-polarised): 4 s on one H100 GPU.", "Together these used 38 vCPU-minutes and 14 s of an H100."]}}